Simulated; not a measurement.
{"material": "amorphous Ge₃₇Ti₃₆Si₂₇ oxide", "family": "optical oxide films and glasses", "design": {"base": "Ge", "second": "Si", "second_percent": 27, "third": "Ti", "third_percent": 36, "fourth": null, "fourth_percent": 0}, "nominal_atomic_percent": {"Ge": 12.33, "O": 66.67, "Si": 9.0, "Ti": 12.0}, "method": "One cell of this glass, which learned potentials quenched from the melt and DFT then relaxed. One cell's values scatter about the glass's. Springs kept the hot anions from pairing. So fast a quench leaves more disorder than a real glass has, and the composition may really crystallise or unmix. VASP then calculated the cells in r²SCAN+rVV10 at one k-point, without spin. A cell counts as relaxed if no force is over 0.15 eV/Å. A learned potential proposes how the ions follow a strain or a field, and directions in which it slides are pinned. That can leave one cell's modulus a fifth too high. The moduli are Voigt's averages, an upper bound. Neighbours are counted within 1.32 times the cation's usual distance to its three nearest anions, and their means are over the cations. The mean bond length averages each kind of bond's median. The formation energy is from the elements' crystals and molecules, whose runs had their own cutoff and k-meshes, with no correction. The electrons' responses are plain r²SCAN's. The spectrum is of independent electrons on a finer mesh, with the empty bands raised by HSE06's shift. Tauc's line is fitted where α is 30,000 to 200,000 per cm, and no gap is given where it ends well below the cells' lowest transitions. The index is at 633 nm, from ε∞ in a finite field, with that spectrum's dispersion.", "check_against_measurements": {"summary": "Against measurements on dense films and bulk glasses of oxides and oxynitrides, this method's mean error, and its root-mean-square error in a change, were: density 1% low and 5% (45 cases); Young's modulus 18% low and 21% (29 cases); index 1% high and 3% (34 cases); dielectric constant κ 3% low and 37% (76 cases); Tauc gap 13% low and 23% (31 cases, and 1 with no value). Over amorphous materials of all sorts, they were 1% high and 2% for 50 bond lengths, and 1% high and 13% for 53 coordination numbers. No formation energy or thermal conductivity was compared.", "properties": {"density": {"bar": "met", "least_change_taken_as_resolved": "12%"}, "Young's modulus": {"bar": "missed, with an error in a change of 21% (23% among films), against a bar of 11% and 64% for predicting no change", "least_change_taken_as_resolved": "26%"}, "refractive index": {"bar": "missed, with an error in a change of 4.1% among films, against a bar of 3.5% and 19% for predicting no change", "least_change_taken_as_resolved": "7%"}, "dielectric constant κ": {"bar": "missed, with an error in a change of 37% (45% among films), against a bar of 15% and 90% for predicting no change", "least_change_taken_as_resolved": "57%"}, "Tauc gap": {"bar": "missed, with an error in a change of 23%, against a bar of 9% and 39% for predicting no change", "least_change_taken_as_resolved": "26%"}, "mean bond length": {"bar": "missed, with an error in a change of 2.7% among films, against a bar of 2% and 22% for predicting no change", "least_change_taken_as_resolved": "4%"}, "mean coordination number": {"bar": "missed, with an error in a change of 13% (15% among films), against a bar of 10% and 69% for predicting no change", "least_change_taken_as_resolved": "17%"}}}, "atoms_in_the_cell": {"Ge": 13, "O": 68, "Si": 9, "Ti": 12}, "density_g_per_cm3": 3.226, "youngs_modulus_gpa": 50.577, "mean_coordination": 4.088, "mean_bond_length_angstrom": 1.741, "formation_energy_ev_per_atom": -2.587, "bulk_modulus_gpa": 35.307, "shear_modulus_gpa": 20.051, "failures": [], "structure_from_the_learned_potential": {"cubic_cell_side_angstrom": 11.359, "positions_angstrom": {"Ge": [[8.194, 5.311, 8.83], [3.026, 6.197, 0.629], [3.013, 0.773, 0.708], [2.927, 2.995, 7.396], [5.758, 3.764, 7.778], [6.136, 9.663, 7.8], [1.872, 7.645, 5.766], [4.78, 8.765, 2.646], [5.029, 2.007, 2.983], [5.856, 6.197, 1.313], [3.803, 0.142, 6.506], [7.863, 2.483, 9.394], [9.331, 10.811, 2.4]], "O": [[9.517, 10.786, 0.657], [0.561, 8.575, 0.763], [10.465, 4.277, 5.541], [0.196, 2.642, 2.207], [5.189, 9.531, 9.255], [2.526, 5.462, 2.121], [10.189, 4.811, 2.989], [4.612, 5.571, 0.257], [9.165, 3.037, 1.338], [9.426, 8.55, 6.664], [3.101, 7.941, 0.762], [2.308, 10.542, 0.938], [5.212, 9.624, 1.179], [6.396, 2.245, 8.464], [5.738, 9.263, 4.021], [6.538, 6.101, 5.339], [0.424, 8.811, 7.956], [4.079, 4.25, 7.771], [0.396, 2.117, 4.758], [5.379, 10.732, 6.6], [6.857, 4.915, 1.913], [9.03, 1.197, 9.622], [5.062, 7.033, 2.615], [9.895, 0.87, 3.246], [8.9, 3.721, 8.682], [7.017, 11.083, 10.812], [9.428, 7.205, 1.156], [0.601, 3.573, 9.669], [1.229, 9.139, 5.086], [11.049, 4.781, 0.589], [2.695, 6.686, 4.566], [4.322, 0.512, 10.949], [6.275, 3.518, 6.151], [4.99, 3.608, 3.667], [6.334, 2.005, 1.811], [8.039, 10.673, 5.506], [9.09, 6.462, 4.811], [3.911, 1.876, 6.489], [2.686, 2.197, 8.913], [10.097, 10.378, 9.211], [2.001, 5.844, 10.647], [7.682, 10.405, 8.247], [1.008, 0.178, 3.084], [1.451, 3.567, 6.684], [8.517, 8.592, 10.423], [0.495, 6.704, 6.352], [10.95, 6.351, 9.104], [2.687, 10.892, 7.693], [10.051, 0.517, 7.171], [8.511, 5.908, 10.426], [7.17, 3.205, 10.809], [6.651, 8.254, 6.926], [1.834, 1.841, 11.353], [5.59, 0.87, 4.18], [8.108, 4.031, 4.254], [3.139, 11.2, 4.942], [2.917, 8.06, 7.119], [6.839, 7.357, 0.496], [0.539, 6.898, 3.095], [0.37, 1.058, 9.269], [3.142, 9.138, 3.086], [6.474, 5.168, 8.556], [1.357, 4.507, 4.201], [10.182, 9.366, 2.955], [3.533, 1.454, 2.234], [8.797, 6.304, 7.526], [2.227, 9.191, 10.062], [7.638, 10.757, 2.765]], "Si": [[9.459, 4.931, 4.424], [2.026, 9.087, 0.292], [1.379, 2.176, 9.841], [8.356, 7.263, 11.309], [0.057, 1.453, 3.316], [0.579, 3.631, 5.309], [10.52, 3.812, 1.766], [1.766, 5.887, 3.482], [10.32, 0.555, 8.756]], "Ti": [[7.403, 3.303, 1.207], [2.046, 10.273, 3.931], [10.72, 7.381, 7.573], [5.397, 10.416, 10.912], [0.35, 5.221, 10.316], [8.698, 10.394, 10.451], [6.67, 10.78, 4.281], [7.854, 7.12, 6.093], [2.133, 9.261, 8.266], [6.382, 4.421, 4.641], [10.823, 7.939, 2.059], [9.004, 10.326, 6.94]]}}, "structure_relaxed_by_dft": {"cubic_cell_side_angstrom": 11.375, "positions_angstrom": {"Ge": [[8.211, 5.318, 8.844], [3.022, 6.214, 0.626], [3.028, 0.765, 0.707], [2.92, 2.998, 7.401], [5.764, 3.76, 7.793], [6.156, 9.683, 7.83], [1.869, 7.656, 5.776], [4.774, 8.775, 2.649], [5.048, 2.009, 2.993], [5.862, 6.203, 1.302], [3.808, 0.137, 6.514], [7.874, 2.472, 9.403], [9.36, 10.826, 2.41]], "O": [[9.542, 10.798, 0.664], [0.564, 8.578, 0.781], [10.469, 4.294, 5.546], [0.199, 2.661, 2.214], [5.217, 9.539, 9.292], [2.527, 5.478, 2.122], [10.192, 4.826, 2.989], [4.608, 5.579, 0.249], [9.179, 3.039, 1.329], [9.44, 8.553, 6.679], [3.118, 7.961, 0.762], [2.307, 10.555, 0.931], [5.225, 9.662, 1.204], [6.401, 2.231, 8.471], [5.734, 9.282, 4.029], [6.555, 6.113, 5.355], [0.412, 8.835, 7.941], [4.083, 4.252, 7.771], [0.392, 2.133, 4.767], [5.391, 10.753, 6.631], [6.865, 4.917, 1.896], [9.048, 1.187, 9.628], [5.072, 7.04, 2.613], [9.925, 0.871, 3.25], [8.922, 3.721, 8.708], [7.045, 11.126, 10.829], [9.432, 7.234, 1.154], [0.63, 3.591, 9.69], [1.221, 9.155, 5.104], [11.059, 4.792, 0.587], [2.703, 6.699, 4.576], [4.342, 0.504, 10.964], [6.3, 3.521, 6.165], [5.0, 3.617, 3.673], [6.357, 1.996, 1.822], [8.043, 10.664, 5.514], [9.108, 6.49, 4.816], [3.894, 1.879, 6.475], [2.702, 2.199, 8.924], [10.139, 10.394, 9.251], [1.97, 5.889, 10.666], [7.715, 10.425, 8.255], [1.036, 0.201, 3.087], [1.443, 3.585, 6.7], [8.523, 8.614, 10.423], [0.493, 6.707, 6.367], [10.936, 6.36, 9.113], [2.68, 10.913, 7.703], [10.078, 0.491, 7.184], [8.521, 5.925, 10.44], [7.178, 3.198, 10.819], [6.662, 8.264, 6.957], [1.843, 1.831, 11.369], [5.61, 0.875, 4.199], [8.108, 4.057, 4.255], [3.166, 11.177, 4.944], [2.905, 8.072, 7.141], [6.841, 7.376, 0.487], [0.539, 6.912, 3.11], [0.374, 1.075, 9.278], [3.13, 9.137, 3.09], [6.486, 5.16, 8.575], [1.352, 4.524, 4.211], [10.214, 9.383, 2.972], [3.555, 1.446, 2.236], [8.797, 6.306, 7.525], [2.209, 9.187, 10.071], [7.662, 10.761, 2.773]], "Si": [[9.467, 4.953, 4.429], [2.027, 9.095, 0.29], [1.394, 2.18, 9.856], [8.363, 7.285, 11.318], [0.072, 1.466, 3.321], [0.572, 3.648, 5.321], [10.528, 3.823, 1.769], [1.77, 5.902, 3.488], [10.347, 0.549, 8.772]], "Ti": [[7.41, 3.301, 1.202], [2.04, 10.279, 3.939], [10.731, 7.391, 7.581], [5.432, 10.434, 10.943], [0.335, 5.233, 10.328], [8.721, 10.414, 10.473], [6.681, 10.79, 4.282], [7.861, 7.14, 6.096], [2.116, 9.281, 8.275], [6.387, 4.431, 4.659], [10.836, 7.944, 2.069], [9.025, 10.332, 6.939]]}}, "run_times": ["melt and quench on the learned potential PET-MAD-S 1.6 (with VASP's single points, to correct its pressure), 6 runs (99 to 102 atoms): 8,886 to 21,614 s each on 4 vCPUs (AMD EPYC).", "r²SCAN+rVV10 relaxation in VASP, 6 runs (99 to 102 atoms): 989 to 3,171 s each on 16 vCPUs (AMD EPYC, Intel Xeon).", "r²SCAN response to a field in VASP, 4 runs (99 to 102 atoms): 1,219 to 4,459 s each on 16 vCPUs (AMD EPYC, Intel Xeon).", "r²SCAN+rVV10 force constants in VASP, 4 runs (99 to 102 atoms): 1,386 to 1,780 s each on 16 vCPUs (AMD EPYC, Intel Xeon).", "r²SCAN+rVV10 elastic constants in VASP, 6 runs (99 to 102 atoms): 1,674 to 2,663 s each on 16 vCPUs (AMD EPYC, Intel Xeon).", "HSE06 levels in VASP, 4 runs (99 to 102 atoms): 219 to 382 s each on 16 vCPUs (AMD EPYC, Intel Xeon).", "r²SCAN optical spectrum in VASP, 4 runs (99 to 102 atoms): 882 to 1,231 s each on 16 vCPUs (AMD EPYC).", "r²SCAN response to a field in VASP (again, by damped steps, as the Born charges had missed their sum rule) (99 atoms): 1,988 s on 16 vCPUs (Intel Xeon)."]}